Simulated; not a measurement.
{"material": "amorphous Si₈₅Ti₁₅ oxide", "nominal_atomic_percent": {"O": 66.67, "Si": 28.33, "Ti": 5.0}, "how_its_cells_were_made": "The learned potential PET-MAD-S 1.6 cooled 6 melts of about 99 atoms (starting temperature 4100 to 4500 K) at 90 to 98 K/ps, with its pressure corrected to DFT's, to 45% of their starting temperature, and then to 300 K in a few ps. VASP, in r²SCAN+rVV10 without spin, then relaxed each glass's atoms and volume at 0 K. Springs kept the hot anions from pairing. So fast a quench leaves more disorder than a real glass has, and the composition may really crystallise or unmix.", "cell": "Number 4 of 6. One cell's values scatter about the glass's.", "atoms_in_the_cell": {"O": 66, "Si": 28, "Ti": 5}, "structure": {"method": "A learned potential's quench, last relaxed in r²SCAN+rVV10 by our DFT code.", "cubic_cell_side_angstrom": 11.197, "positions_angstrom": {"O": [[2.19, 5.61, 8.21], [0.03, 9.93, 3.07], [7.09, 0.46, 4.11], [0.07, 7.5, 7.29], [5.13, 11.09, 2.7], [5.95, 2.47, 2.58], [1.5, 9.03, 5.42], [6.34, 5.09, 10.78], [4.27, 4.38, 2.46], [1.75, 4.87, 2.93], [4.6, 0.6, 8.43], [4.55, 8.64, 0.79], [6.65, 6.41, 6.14], [7.32, 7.6, 10.65], [3.81, 9.57, 9.68], [0.26, 6.46, 4.45], [2.18, 0.3, 1.35], [8.43, 9.61, 3.27], [7.68, 0.56, 1.8], [1.39, 0.28, 4.51], [4.24, 1.07, 10.94], [1.69, 5.01, 10.73], [7.42, 8.61, 8.2], [5.2, 6.91, 7.99], [0.0, 4.41, 7.18], [1.99, 8.91, 0.41], [10.59, 5.15, 2.24], [1.68, 3.17, 8.85], [2.34, 3.67, 6.35], [8.22, 3.41, 9.86], [11.03, 3.87, 4.58], [9.11, 3.18, 1.12], [10.32, 11.01, 5.73], [8.45, 5.76, 0.94], [9.81, 2.31, 6.38], [8.5, 9.95, 10.14], [2.43, 10.52, 7.68], [7.98, 7.06, 3.89], [9.58, 8.49, 5.35], [4.74, 4.5, 6.83], [4.21, 2.93, 4.66], [0.84, 7.26, 9.76], [0.22, 9.65, 8.89], [3.51, 6.85, 2.43], [5.29, 8.51, 3.36], [8.83, 0.4, 8.0], [6.79, 0.64, 9.85], [6.07, 6.7, 1.62], [3.9, 10.46, 5.09], [6.9, 9.09, 5.33], [8.92, 4.78, 5.89], [5.58, 2.89, 9.56], [9.33, 1.18, 10.5], [3.34, 7.03, 10.27], [6.86, 4.79, 8.23], [9.83, 0.78, 3.46], [10.84, 3.34, 10.43], [2.05, 2.55, 0.17], [1.77, 0.36, 9.97], [3.47, 5.48, 4.74], [9.59, 7.74, 9.32], [6.12, 4.52, 4.36], [4.87, 9.47, 7.26], [8.35, 4.41, 3.26], [2.66, 9.49, 3.14], [0.24, 0.84, 7.87]], "Si": [[10.22, 3.84, 6.0], [5.19, 3.56, 3.5], [9.11, 4.62, 1.88], [5.31, 1.3, 9.71], [8.44, 0.02, 3.16], [8.19, 8.46, 9.62], [2.62, 1.05, 11.18], [10.06, 0.84, 7.0], [4.86, 7.67, 2.04], [6.75, 4.02, 9.63], [1.16, 10.95, 8.61], [6.33, 0.95, 2.66], [1.54, 4.22, 7.63], [8.22, 8.52, 4.48], [3.94, 10.32, 8.25], [5.83, 5.59, 7.29], [2.05, 6.21, 9.72], [11.01, 11.1, 4.23], [11.07, 8.07, 8.8], [2.37, 10.14, 4.63], [3.71, 4.14, 5.66], [7.04, 6.3, 0.39], [0.29, 5.07, 3.58], [3.4, 8.54, 10.86], [1.24, 3.5, 10.38], [8.35, 0.27, 9.58], [3.23, 5.43, 3.13], [9.38, 2.77, 10.79]], "Ti": [[0.08, 7.88, 5.55], [1.52, 9.91, 1.86], [6.14, 8.19, 7.06], [7.7, 5.4, 4.65], [5.45, 10.06, 4.22]]}}, "density": {"method": "The volume that VASP's r²SCAN+rVV10 gave after the learned potential's quench.", "known_error": "It was 4% from the measured density (root mean square) in 45 oxide glasses and dense films.", "g_per_cm3": 2.46}, "thermal_conductivity": {"method": "Calculated by the harmonic theory of Allen and Feldman, in r²SCAN+rVV10 without spin, by our plane-wave PAW DFT code. That relaxed the cell's atoms again at its volume, to 0.003 eV/Å, and found its force constants by perturbation theory, at 500 eV and Γ. They were interpolated to 4×4×4 wavevectors, with the long-ranged forces of the Born charges. A mode's diffusivity sums its couplings to the others by the heat flux, and we gave that sum's delta function a Gaussian's standard deviation of 1.5 meV, which is four spacings of the lower half of the modes. The modes have Bose–Einstein statistics, and the structure is frozen at every temperature. Anharmonicity, the long free paths of sound waves, any electrons' heat and a film's interfaces are left out.", "known_error": "It usually reads low, and it failed its check on films. For about 55 bulk oxide glasses at room temperature, it gave a median 0.8 of the measured value, and 0.65 to 1.1 for eight in ten. About a quarter of those were measured as diffusivities, which we multiplied by our own heat capacities. For 19 oxide and nitride films the median was 0.8 too, but that range was 0.5 to 1.6, and it predicted the changes between one laboratory's films no better than assuming none. In–Zn and In–Ga–Zn oxides read 0.45 to 0.75, and no oxide of Hf or Zr could be checked. Other temperatures are nearly unchecked, and the cold values can be much lower still, as Si₃N₄'s was at 100 K.", "at_300_k_w_per_m_k": 0.943, "along_x_y_and_z_at_300_k_w_per_m_k": [1.06, 0.992, 0.78], "by_temperature_w_per_m_k": {"100 K": 0.488, "150 K": 0.668, "200 K": 0.791, "250 K": 0.878, "300 K": 0.943, "400 K": 1.03, "500 K": 1.09, "600 K": 1.12}}, "dielectric_response": {"method": "Perturbation theory in r²SCAN+rVV10 by our DFT code, on a shifted 2×2×2 mesh, with the ions' part from the harmonic modes at Γ. One soft mode can dominate that part in a cell.", "known_error": "These weren't themselves checked against measurements. In 356 oxide cells both constants were a median 2% above those of a method in VASP, whose static constant erred by about 25% against measured oxides. That one was 1.6 to 1.8 times too high for five of nine films with much La or Zr, and only 0.4 to 0.6 of the four highest measured constants, those of Nb₂O₅, SrTa₂O₆, LaLuO₃ and a bismuth borate.", "electronic_dielectric_constant": 2.47, "static_dielectric_constant": 4.77, "mean_born_charges_e": {"O": -1.71, "Si": 3.35, "Ti": 3.77}}, "run_times": ["r²SCAN+rVV10 relaxation, perturbation theory with a field and Allen–Feldman sums in our DFT code (99 atoms): 542 s on 16 vCPUs (AMD EPYC)."]}